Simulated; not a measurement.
{"formula": "MgPu2Br6", "space_group": "C2/m", "property": "orbital make-up of the electronic states", "method": {"name": "r²SCAN+rVV10, with Löwdin's projections of the states", "program": "our DFT code", "known_error": "In our tests on 61 crystals, our DFT code and VASP agreed within 0.05 eV on a centre and 1 point on a share nine times in ten, but another choice of orbitals often changes a share by 10 to 60% of itself, and typically moves a centre by 0.1 eV, or by 0.3 for an early metal's d and 0.7 for a metal's p."}, "notes": ["Our DFT code projects the states on free atoms' orbitals, made orthogonal by Löwdin's method, and our own script averages over energy, so counts and shares are approximate.", "A shell's centre is the mean energy of the middle 80% of its filled states, over all its element's atoms, and its marks are the means around their 10% and 90% points. Its count includes its share of the bonds, so a formally empty shell has one too.", "Energies are from the valence-band top, and states are counted down to −12 eV, or −17 for Pu 6d and Br 4p. A shell may have gaps between its marks, so its centre is a mean and needn't be a level. Weight in a distant band can pull a mark far out, and the centre too.", "In reality the 5f states of Pu are much changed by spin–orbit coupling and by correlation, which are left out, so their figures are only a rough guide.", "The shares of the highest filled and the lowest empty state are means over any states that are degenerate with them. Those within 0.3 eV can differ, since a flatter band nearby can outweigh that state.", "The rest of the states lies in shells that aren't named, such as most elements' outer s, or in no orbital, as between the atoms. Most metals' empty p shells aren't projected on, so their neighbours' counts and shares take in part of that weight.", "The d shell of Pu is wide enough to take in part of the neighbours' states, so its weight in the filled states can be too high.", "These states are calculated without spin–orbit coupling, which would split Br 4p.", "The remaining notes are on the crystal's structure and ground state.", "A partly filled 5f shell has several states in r²SCAN, and a calculation can end in one that is up to 0.1 eV per atom above the lowest, with another gap and another ranking of the magnetic orders. In our tests, r²SCAN put plutonium's dihalides, Pu₂Cl₅ and Pu₂Br₅ 50 to 150 meV per atom below mixtures of the metal and the trihalide. That is doubtful, since a study of the phase diagram of Pu and PuCl₃ found no lower chloride (Los Alamos report LADC-5728).", "r²SCAN puts the filled 5f levels of plutonium too high and the empty ones too low, so the real gap may be much wider than r²SCAN's, as it was by 1.5 to 2 eV in our tests of three dioxides.", "The ground state's two gaps alone don't show whether spin–orbit coupling has inverted the bands.", "r²SCAN+rVV10 can choose the wrong magnetic order, or give one to a crystal that really has none."], "caution": "The crystal's structure or ground state is in some doubt; see the notes after the results.", "structure": {"cell": {"a": 15.332, "b": 3.89, "c": 9.582, "beta": 106.21}, "sites": [["Mg", "2a", 0, 0, 0], ["Pu", "4i", 0.3256, 0, 0.642], ["Br", "4i", 0.0207, 0, 0.2908], ["Br", "4i", 0.3147, 0, 0.3308], ["Br", "4i", 0.375, 0, 0.9712]], "relaxed_in": "r²SCAN+rVV10", "starting_structure": "a calculated one from the Alexandria database"}, "values": {"filled_shells": {"Pu 6d": {"electrons_per_atom": 1.9, "centre_eV": null, "lower_mark_eV": null, "upper_mark_eV": -0.4}, "Pu 5f": {"electrons_per_atom": 5.5, "centre_eV": -0.88, "lower_mark_eV": -1.7, "upper_mark_eV": -0.1}, "Br 4p": {"electrons_per_atom": 5.4, "centre_eV": -4.59, "lower_mark_eV": -5.8, "upper_mark_eV": -3.8}}, "shares_within_0.3_eV_of_the_valence_band_top_percent": {"Pu 5f": 84, "Pu 6d": 12, "Br 4p": 3, "the rest": 2}, "shares_within_0.3_eV_of_the_conduction_band_bottom_percent": {"Pu 5f": 91, "Pu 6d": 5, "Br 4p": 3, "the rest": 1}, "shares_of_the_highest_filled_state_percent": {"Pu 5f": 88, "Pu 6d": 9, "Br 4p": 1, "the rest": 2}, "shares_of_the_lowest_empty_state_percent": {"Pu 5f": 88, "Pu 6d": 8, "Br 4p": 1, "the rest": 2}, "other_spins_edge_below_the_valence_band_top_eV": 3.39, "other_spins_edge_above_the_conduction_band_bottom_eV": 1.04, "top_and_bottom_have_opposite_spins": false}, "ground_state": {"method": "r²SCAN+rVV10", "program": "our DFT code", "energy_above_hull_meV_per_atom": 55, "magnetic_order": "ferromagnetic", "kind_of_order_is_decided_in_this_method": false}, "notes_on_the_results": {"notes": ["Part of Pu 6d lies far down, among the s bands, which pull its lower mark down to −16.5 eV, and can pull its centre too, which comes out at −5.24 eV, so neither is given as a value.", "The remaining notes are on the crystal's structure and ground state.", "The ground state's moments on plutonium are the spins alone, without the orbital moments that spin–orbit coupling brings. The real moments on plutonium, and their order, may be quite different, or they may vanish.", "The magnetic order is undecided, since the lowest states are too close to rank with confidence."]}, "run_times": {"this_property": ["Our DFT code, r²SCAN+rVV10 single point with density of states (9 atoms, 256 k-points, 1,350-point k-mesh for the density of states, spin-polarised): 3.1 min on 16 vCPUs (Intel Xeon)."]}}